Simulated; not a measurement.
{"formula": "Sr2GaBiP", "space_group": "P2_1/m", "property": "relaxed structure and formation energy", "method": {"name": "r²SCAN+rVV10", "program": "dft"}, "notes": ["The values with spin–orbit coupling rest on a further run, with no atom moved. All the others leave it out.", "The hull is built from a list of measured and predicted phases of these elements, in the same method. Most of those were relaxed by a learned potential and then loosely by DFT, which in a few left the potential's cell as it was.", "Without spin–orbit coupling, which lowers free atoms of Tl, Pb, Bi and Po, the cohesive energy is too high.", "The states at the Fermi level are averaged over about 0.1 eV.", "A label such as Sr1 counts that element's sites, in the structure's order.", "Our list of phases has no other structure of this formula, so none was compared."], "structure": {"cell": {"a": 7.42, "b": 4.454, "c": 9.801, "beta": 107.38}, "sites": [["Sr", "2e", 0.2217, 0.25, 0.3912], ["Sr", "2e", 0.2311, 0.25, 0.9805], ["Ga", "2e", 0.5094, 0.25, 0.7805], ["Bi", "2e", 0.7141, 0.25, 0.3163], ["P", "2e", 0.8285, 0.25, 0.8188]], "relaxed_in": "r²SCAN+rVV10", "before_relaxation": {"source": "a calculated one from the Alexandria database", "space_group": "P2_1/m", "cell": {"a": 7.519, "b": 4.528, "c": 9.875, "beta": 107.55}, "sites": [["Sr", "2e", 0.2233, 0.25, 0.3887], ["Sr", "2e", 0.2288, 0.25, 0.9804], ["Ga", "2e", 0.5084, 0.25, 0.7812], ["Bi", "2e", 0.7155, 0.25, 0.3161], ["P", "2e", 0.8279, 0.25, 0.8195]]}}, "values": {"formation_energy_eV_per_atom": -0.913, "energy_above_hull_meV_per_atom": 78, "cohesive_energy_eV_per_atom": 3.52, "band_gap_eV": 0.0, "states_at_fermi_level_per_eV_per_atom": 0.41, "unenhanced_sommerfeld_coefficient_mJ_per_K2_per_mol_of_atoms": 0.97, "density_g_per_cm3": 5.21, "volume_Å3_per_atom": 30.92, "magnetic_order": "none", "formation_energy_with_spin_orbit_eV_per_atom": -0.905, "band_gap_with_spin_orbit_eV": 0.0, "states_at_fermi_level_with_spin_orbit_per_eV_per_atom": 0.46, "dimensions_of_bonding": 3, "is_polar": false, "nearest_neighbours_Å": {"Ga–P": 2.28, "Ga–Bi": 2.77, "Sr–P": 2.93}, "neighbours": {"Sr1": "2 P at 2.98 Å (97° apart), 4 Bi (2 at 3.55, 1 at 3.62 and 1 at 3.94 Å) and 3 Ga (2 at 3.71 and 1 at 3.77 Å)", "Sr2": "3 P (1 at 2.93 and 2 at 3.09 Å), 3 Ga (1 at 3.24 and 2 at 3.39 Å) and 2 Bi at 3.78 Å [1 more Bi at 4.08 Å]", "Ga": "1 P at 2.28 Å and 2 Bi at 2.77 Å", "Bi": "2 Ga at 2.77 Å (107° apart) and 6 Sr at 3.55 to 3.94 Å [1 more Sr at 4.08 Å]", "P": "1 Ga at 2.28 Å and 5 Sr (1 at 2.93, 2 at 2.98 and 2 at 3.09 Å) [PGaSr₅ octahedron, angles 76 to 106°]"}, "lowest_mixture_of_other_formulas": [{"formula": "Sr3GaBi3", "space_group": "Cmce", "share_of_atoms": 0.467, "formation_energy_eV_per_atom": -0.903, "structure_is_by_analogy": true}, {"formula": "Sr3GaP3", "space_group": "Cmce", "share_of_atoms": 0.333, "formation_energy_eV_per_atom": -1.195}, {"formula": "Sr3Ga2P4", "space_group": "C2/c", "share_of_atoms": 0.129, "formation_energy_eV_per_atom": -1.059, "structure_is_from": "the Materials Project"}, {"formula": "SrGa4", "space_group": "I4/mmm", "share_of_atoms": 0.071, "formation_energy_eV_per_atom": -0.492, "structure_is_from": "the Materials Project"}], "energy_above_that_mixture_meV_per_atom": 78}, "notes_on_the_results": {"notes": ["DFT reaches this structure both by itself and after a learned potential has taken the relaxation's first steps. No distortion of lower symmetry was looked for, except any that an order of spins or orbitals brings, so the crystal may be unstable against one.", "Through its 2 P, Sr1 shares an edge with 1 Sr, and corners with 6 Sr (Sr–P–Sr 97 to 165°). Through its 3 P, Sr2 shares edges with 3 Sr, and corners with 6 Sr (Sr–P–Sr 92 to 165°). That count leaves out Ga and Bi.", "The formation energy is relative to fcc Sr (ferromagnetic in r²SCAN+rVV10, unlike the real metal; the moments lower that metal by about 8 meV per Sr atom), α-Ga, rhombohedral Bi and black P (measured enthalpies usually start from red P or else from white P, which lies higher).", "No moments survive from a start with parallel spins."], "on_the_method": {"known_error": "On compounds with a large volume per atom in our tests, it missed measured formation enthalpies by 0.06 eV per atom and volumes by 1.7% on average. Its competing phases and elements may have used any of our builds. Put on one zero, their energies agreed within 0.13 meV per atom in nine of ten, but about one magnetic run in fifty ended in another state."}}, "run_times": {"relaxation_and_ground_state": ["The learned potential PET-MAD, first guess at the structure, which DFT may not use (10 atoms): 20 s on 4 vCPUs (Intel Xeon).", "r²SCAN+rVV10 single point, 3 runs (10 atoms): from 14 s (96 k-points, light settings) to 23 s (36 k-points, spin-polarised) on 4 vCPUs (AMD EPYC), summing to 55 s.", "r²SCAN+rVV10 single point, 2 runs (10 atoms): 10 s (96 k-points, spin-polarised, light settings) and 12 s (280 k-points) on 16 vCPUs (AMD EPYC).", "r²SCAN+rVV10 relaxation, 2 runs (10 atoms): 11 s (50 k-points, 6 steps) and 23 s (120 k-points, 9 steps) on 16 vCPUs (AMD EPYC).", "r²SCAN+rVV10 single point with band energies (10 atoms, 144 k-points, bands at 234 k-points): 16 s on 16 vCPUs (AMD EPYC).", "r²SCAN+rVV10 single point with density of states (10 atoms, 72 k-points, 576-point k-mesh for the density of states): 12 s on 16 vCPUs (AMD EPYC).", "r²SCAN+rVV10+SOC single point with density of states (10 atoms, 72 k-points, 576-point k-mesh for the density of states): 46 s on 16 vCPUs (AMD EPYC).", "Together these used 40 vCPU-minutes."]}}